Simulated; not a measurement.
{"formula": "Bi2TiO5", "space_group": "Cmc2_1", "property": "electronic permittivity and Born charges", "method": {"name": "HSE06 perturbation theory, with the ions held, on the structure from r²SCAN", "program": "dft", "known_error": "In our tests of HSE06 on 19 crystals without moments, the electronic permittivity was typically 2% from the measured one, and at worst 35% too low."}, "notes": ["Those differ slightly, which adds to the error of any difference between the runs, and can by itself fail a check.", "The indices and the reflectance, at normal incidence, hold well below the gap and above the vibrations, and the polarisability is by Clausius and Mossotti's relation. A single permittivity is a mean over directions, and the single index and the reflectance follow from the mean electronic permittivity. The principal indices are listed lowest first, and the birefringence is their spread.", "Tensors have x along a and y in the plane of a and b, and a Born tensor is that of the atom at its site's listed position, with a row for each direction of the field. An element's sites are numbered in the structure's order.", "The structure's stability wasn't tested in HSE06.", "The values leave out spin–orbit coupling.", "The remaining notes are on the crystal's structure and ground state.", "With spin–orbit coupling a gap in r²SCAN is usually too narrow, so it needn't be nearer the real one than the gap without."], "caution": "Some of these results are doubtful; see the notes after them.", "structure": {"cell": {"a": 15.939, "b": 5.596, "c": 5.562}, "sites": [["Bi", "8b", 0.1693, 0.2063, 0], ["Ti", "4a", 0, 0.3087, 0.4531], ["O", "4a", 0, 0.4205, 0.7658], ["O", "8b", 0.094, 0.1467, 0.3856], ["O", "8b", 0.2458, 0.0297, 0.7122]], "relaxed_in": "r²SCAN", "starting_structure": "a calculated one from the Materials Project"}, "values": {"electronic_permittivity": 4.81, "refractive_index": 2.19, "principal_refractive_indices": [2.189, 2.191, 2.199], "birefringence": 0.01, "reflectance_below_the_gap": 0.14, "electronic_polarisability_Å3_per_formula_unit": 16.6, "electronic_permittivity_tensor": [[4.84, 0, 0], [0, 4.79, 0], [0, 0, 4.8]], "born_charges_e": [{"site": "Bi", "mean": 4.47, "tensor": [[4.08, 1.0, -0.13], [0.57, 4.54, 0.41], [0.09, 0.45, 4.8]]}, {"site": "Ti", "mean": 4.69, "tensor": [[5.46, 0, 0], [0, 4.51, 0.66], [0, -0.01, 4.1]]}, {"site": "O1", "mean": -2.58, "tensor": [[-1.35, 0, 0], [0, -2.8, -1.77], [0, -1.63, -3.59]]}, {"site": "O2", "mean": -2.8, "tensor": [[-3.79, 1.9, 0.92], [1.63, -2.54, -0.01], [0.5, 0.35, -2.07]]}, {"site": "O3", "mean": -2.73, "tensor": [[-2.35, -0.39, 0.51], [-0.67, -2.85, 0.05], [0.43, -0.49, -2.99]]}]}, "ground_state": {"method": "r²SCAN", "program": "dft", "energy_above_hull_meV_per_atom": 14, "magnetic_order": "none"}, "notes_on_the_results": {"notes": ["The field's k-mesh was a little too coarse. So HSE06's response is corrected by two thirds of the change that r²SCAN shows from that mesh to a converged one, since HSE06's electronic permittivity changed by about that share in our tests. Uncorrected, the mean electronic permittivity is 4.77.", "The remaining notes are on the crystal's structure and ground state.", "Only estimates put some other structures of this formula higher, so one may still be lower. They rest partly on a stored DFT result in the DFT code's r²SCAN+rVV10, shifted by a fit to the scale of the DFT code's r²SCAN, and partly on a structure that a learned potential relaxed, and DFT didn't.", "Without spin–orbit coupling, a wide gap in r²SCAN of an oxide of Bi is typically within about 10% of the measured edge of absorption."]}, "run_times": {"this_property": ["HSE06 single point (16 atoms, 15 k-points): 18 s on 16 vCPUs (AMD EPYC).", "HSE06 DFPT permittivity and Born charges with their ground state (16 atoms, 15 k-points): 8.0 min on 16 vCPUs (AMD EPYC).", "r²SCAN DFPT permittivity and Born charges with their ground state (16 atoms, 15 k-points): 2.0 min on 4 vCPUs (AMD EPYC).", "r²SCAN DFPT permittivity and Born charges with their ground state (16 atoms, 36 k-points, further k-points of its own for the field's response): 16 s on 16 vCPUs (AMD EPYC).", "Together these used 2.4 vCPU-hours."]}}